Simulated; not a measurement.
{"formula": "Tl3RhPa2Se6", "space_group": "C2/m", "property": "Bader charges", "method": {"name": "r²SCAN+rVV10, with Bader's analysis of the density", "program": "our DFT code", "known_error": "In our tests on over 100 crystals, our DFT code's and VASP's mean charges of an element differed by 0.01 e in the median, and by about 0.3 e at most, in perchlorates, where our DFT code's match a calculation with all the electrons."}, "notes": ["Sites are numbered by element in the order of the structure's list, and are given only where an element's atoms differ by 0.05 e or more.", "A Bader charge is not an oxidation state: in a salt it's usually smaller, and in an alloy it also counts how the atoms share the space.", "Our own script averages the atoms' charges, and gives any maximum of the density on a bond between two like atoms of a non-metal or metalloid to those atoms.", "Electrons between the atoms, as in an electride, count as an atom's unless the density has a maximum there.", "The values leave out spin–orbit coupling.", "The remaining notes are on the crystal's structure and ground state.", "Few compounds of Pa have been made, so a missing competing phase is likelier than usual.", "A partly filled 5f shell has several states in r²SCAN, and a calculation can end in one that is up to 0.1 eV per atom above the lowest, with another gap and another ranking of the magnetic orders.", "r²SCAN puts the filled 5f levels of protactinium too high and the empty ones too low, which can close a gap, and then makes its magnetic order unreliable.", "r²SCAN+rVV10 can give a metal moments that are too large, or that the real one lacks, and can choose the wrong order."], "caution": "The crystal's structure or ground state is in some doubt; see the notes after the results.", "values": {"mean_charges_e": {"Tl": 0.5, "Rh": -0.19, "Pa": 2.03, "Se": -0.89}, "charges_of_unlike_sites_e": {"Se1": -0.96, "Se2": -1.0, "Se3": -0.72}, "mean_basin_volumes_Å3": {"Tl": 27.5, "Rh": 18.6, "Pa": 19.7, "Se": 27.3}}, "structure": {"cell": {"a": 17.645, "b": 3.955, "c": 8.876, "beta": 100.77}, "sites": [["Tl", "2a", 0, 0, 0], ["Tl", "4i", 0.3417, 0, 0.9121], ["Rh", "2c", 0, 0, 0.5], ["Pa", "4i", 0.3587, 0, 0.429], ["Se", "4i", 0.1731, 0, 0.8089], ["Se", "4i", 0.1866, 0, 0.3682], ["Se", "4i", 0.4946, 0, 0.6819]], "relaxed_in": "r²SCAN+rVV10", "starting_structure": "a calculated one from the Alexandria database"}, "ground_state": {"method": "r²SCAN+rVV10", "program": "our DFT code", "energy_above_hull_meV_per_atom": 24, "magnetic_order": "ferromagnetic", "kind_of_order_is_decided_in_this_method": false}, "notes_on_the_results": {"notes": ["The remaining notes are on the crystal's structure and ground state.", "The ground state's moments on protactinium are the spins alone, without the orbital moments that spin–orbit coupling brings. The real moments on protactinium, and their order, may be quite different, or they may vanish.", "The magnetic order is undecided, since the lowest states are too close to rank with confidence.", "Spin–orbit coupling takes the ground state's density of states at the Fermi level from 0.38 to 0.47 per eV per atom."]}, "run_times": {"this_property": ["Our DFT code, r²SCAN+rVV10 single point with Bader charges (12 atoms, 392 k-points, spin-polarised): 2.6 min on 16 vCPUs (Intel Xeon)."]}}